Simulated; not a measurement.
{"step": "COH* → OH* + C*", "face": "RuAl(100)", "about": "Part of a network of reactions for the thermal atomic layer deposition of RuAl on itself. The slab was cut from the crystal at rev-vdW-DF2's lattice (a = 2.993 Å), and is 8.8 Å thick, with its lowest 57% of atoms held and Al outermost. In rev-vdW-DF2 it had the lowest surface energy of 8 endings of 5 low-index faces that aren't polar, each in its smallest cell, at chemical potentials midway between those of the film's equilibria with its two neighbouring solids. In rev-vdW-DF2's tests of this slab with Cl, CO and an adatom, a finer k-mesh than the energies' moved an energy of adsorption by up to 0.02 eV (0.9%), a wider cell (where the site was the same) by 0.02 eV (0.9%), and more held layers by 0.02 eV (1.2%), where the percentages are of those energies' mean size.", "method": "Plane-wave PAW DFT in our DFT code. rev-vdW-DF2 made the structures and vibrations, from starts that learned potentials proposed, and r²SCAN+rVV10, optB88-vdW and RPBE are single points on those structures. optB88-vdW is close kin to rev-vdW-DF2, so their agreement shows little, and RPBE has no dispersion, so it binds large fragments too weakly. A star marks what is adsorbed. Each fragment is alone in its cell on a clean face, where a film that grows is crowded and rough. Energies are electronic, with no zero-point energy unless they say so. The slab is Al48Ru36, with its lowest 48 atoms held, in a cell of 1.07 nm² by 25 Å, with a dipole correction. Its k-mesh is 2×2 shifted for structures and 3×3 for energies, which are extrapolated from a Gaussian smearing of 0.2 eV. Each energy had a search for lower electronic states. rev-vdW-DF2's also tested for a magnet, and the other methods have spin only where it found one. Wavenumbers are with the slab held still, so by the reduced mass the stretch of a bond to one of its atoms is too low, by up to about half where that atom is much the lighter. Reactants and products are each at their lowest found, and apart, from runs that aren't among those timed here. Atoms count as bonded within 1.22 times the sum of their covalent radii plus 0.1 Å, and hollows of different stacking aren't told apart.", "search": "The learned potential PET-MAD began 18 scans and 40 guesses with the bonds half made, and refined the lowest, which it also tried at 24 other places. Another learned potential climbed from 32 copies of the lowest tops. DFT tried 3 of the lowest paths, and a lower one may exist. Moves between sites and conformers are taken to be faster than the step. One calculator jumped between all these structures, which is the likely cause of any warning on its trajectory's energy.", "known_errors": ["Against 15 barriers of small molecules on Ru, Rh, Ir and NiAl, derived from measurements (three are those of functionals that match molecular beams, one of them RPBE), the mean absolute error was 0.41 eV (46% of the mean size) in rev-vdW-DF2, 0.50 (55%) in r²SCAN+rVV10, 0.35 (39%) in optB88-vdW and 0.16 (18%) in RPBE. On average rev-vdW-DF2 put the 7 from the gas 0.56 eV (77%) too low, the 5 splittings on the surface 0.29 eV (31%) too low and the 3 recombinations 0.28 eV (22%) too high. In rev-vdW-DF2, 29 differences between them of over 0.2 eV (0.87 on average) were 58% off, and 86% had the right sign. So rev-vdW-DF2 missed our pass mark (0.2 eV and 25%, with differences under 50% off and 85% right in sign). RPBE met it. Trends between faces are barely tested. No measured case had a halogen, a precursor or a large ligand, or was on Mo or a silicide.", "A random 162 steps were searched again on PET-MAD alone, about three times as hard and from another seed. In rev-vdW-DF2 its top was over 0.1 eV lower (about 14% of a typical barrier) in 24, and that much higher in 11. Only 10 of the lower ones were converged saddles that lead to the products, and those were at most 0.5 eV lower.", "As a test of the program alone, VASP made r²SCAN+rVV10 single points on the same structures for 1099 steps of smaller fragments without spin. Its barriers differed from our DFT code's by a mean 0.004 eV (0.6% of their mean size), and by at most 0.03."], "outcome": "The top is a saddle that was converged on DFT's forces, with a negative curvature along its mode. DFT relaxations from its two sides gave the structures before and after it. Those could stop at 0.05 eV/Å, so either may be a shelf and no true minimum.", "top_above_the_reactants_eV": {"rev-vdW-DF2": 0.04, "r²SCAN+rVV10": 0.05, "optB88-vdW": 0.01, "RPBE": 0.03, "range": "0.04 eV, of values near zero (0.04 eV without RPBE)"}, "reaction_energy_eV": {"rev-vdW-DF2": -1.45, "r²SCAN+rVV10": -1.43, "optB88-vdW": -1.53, "RPBE": -1.6, "range": "0.17 eV, 11% of their mean size (0.10 eV without RPBE)", "signs": "agree"}, "rates": {"about": "By transition-state theory, at kT/h over the highest in free energy of the top and the two sides, with no tunnelling, diffusion or count of equivalent paths. Where two fragments meet, a constant is per site, and is to be multiplied by both coverages. The adsorbate's atoms vibrate harmonically on a rigid slab, with imaginary modes and those under 50 cm⁻¹ raised to that, which understates the entropy of what is loosely bound.", "°C": [200, 300, 400], "forward": {"rev-vdW-DF2_zero_point_change_to_the_top_eV": -0.03, "rev-vdW-DF2_prefactor_over_the_top_at_300_°C_per_s": "7.2e+12", "log10_rate_constant_per_s": {"rev-vdW-DF2": [12.8, 12.9, 12.9], "r²SCAN+rVV10": [12.7, 12.7, 12.8], "optB88-vdW": [13.0, 13.1, 13.1], "RPBE": [12.9, 12.9, 12.9], "range": [0.3, 0.4, 0.3], "range_without_RPBE": [0.3, 0.4, 0.3]}}, "backward": {"rev-vdW-DF2_zero_point_change_to_the_top_eV": -0.01, "rev-vdW-DF2_prefactor_over_the_top_at_300_°C_per_s": "6.9e+12", "log10_rate_constant_per_s": {"rev-vdW-DF2": [-2.9, -0.1, 1.8], "r²SCAN+rVV10": [-2.8, -0.1, 1.8], "optB88-vdW": [-3.6, -0.6, 1.4], "RPBE": [-4.4, -1.4, 0.8], "range": [1.6, 1.3, 1.0], "range_without_RPBE": [0.8, 0.5, 0.4]}}}, "in_rev-vdW-DF2": {"apart": {"COH*": "C to 3 Al and 1 Ru; O to 1 Al", "C*": "C to 4 Al and 1 Ru", "OH*": "O to 2 Al"}, "along_the_path": {"before": {"eV_against_the_top_on_the_structures_mesh": -0.03, "parting_C1–O2_Å": 1.6, "bonded": "C to 3 Al and 1 Ru; O to 1 Al"}, "top": {"eV_against_the_top_on_the_structures_mesh": 0.0, "parting_C1–O2_Å": 1.83, "bonded": "C to 3 Al and 1 Ru; O to 1 Al"}, "after": {"eV_against_the_top_on_the_structures_mesh": -0.92, "parting_C1–O2_Å": 3.62, "bonded": "C to 2 Al and 2 Ru; O to 1 Al"}}, "at_the_top": {"bonds_to_the_slab_Å": {"C1–Al(s)": [1.93, 1.98, 2.55], "C1–Ru(s)": [2.21], "O2–Al(s)": [1.9]}, "own_bonds_Å": {"O2–H3": 0.97}, "bader_charge_e": -2.09, "bader_charges_e": {"C1": -1.44, "O2": -1.21, "H3": 0.56}, "work_function_eV": {"clean": 3.36, "with_it": 3.44}, "d_band_centre_of_the_bonded_atoms_when_clean_eV": -1.24, "largest_move_of_a_slab_atom_Å": 0.2, "wavenumbers_cm-1": "184i 132 300 369 424 599 655 770 3652", "structure_Å": "C1 0.00 0.00 0.87; O2 -0.48 -1.53 1.74; H3 0.04 -1.50 2.56; Ru(s) -0.38 -0.40 -1.27; Al(s) -0.87 1.65 0.19; Al(s) 1.79 -0.01 0.13; Al(s) -0.01 -2.44 0.14"}}, "run_times": ["a search for a fragment's poses with the learned potential PET-MAD (87 atoms): 120 s on 16 vCPUs (AMD EPYC).", "a search for a step's saddles with the learned potential PET-MAD (87 atoms): 367 s on 16 vCPUs (AMD EPYC).", "rev-vdW-DF2 search for a saddle and its ends in our DFT code, with the learned potential PET-MAD choosing the steps, 2 runs (87 atoms): 435 to 476 s each on 16 vCPUs (AMD EPYC).", "rev-vdW-DF2 relaxation of a slab in our DFT code (84 atoms): 28 s on 16 vCPUs (AMD EPYC).", "rev-vdW-DF2 single point on a slab in our DFT code, with a search for lower electronic states, 3 runs (84 to 87 atoms): 19 to 333 s each on 16 vCPUs (AMD EPYC).", "r²SCAN+rVV10 single point on a slab in our DFT code, with a search for lower electronic states, 2 runs (84 to 87 atoms): 89 to 140 s each on 16 vCPUs (AMD EPYC).", "optB88-vdW single point on a slab in our DFT code, with a search for lower electronic states, 2 runs (84 to 87 atoms): 42 to 57 s each on 16 vCPUs (AMD EPYC).", "RPBE single point on a slab in our DFT code, with a search for lower electronic states, 2 runs (84 to 87 atoms): 21 to 46 s each on 16 vCPUs (AMD EPYC).", "searches for saddles and their ends with a learned potential, and not DFT (87 atoms): 17 s on one shared H100.", "rev-vdW-DF2 force constants of an adsorbate by finite differences in our DFT code (87 atoms): 352 s on 16 vCPUs (AMD EPYC)."]}